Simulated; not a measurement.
{"formula": "Hf3CoRu2", "space_group": "P4/mmm", "property": "electric field gradients and quadrupole couplings", "method": {"name": "r²SCAN", "program": "dft", "known_error": "In our tests on 74 crystals, none a known magnet or with a U, 83 quadrupole couplings lay typically 10% from the measured ones, but small ones can be far off, and in four salts with nearly degenerate d orbitals Fe's Mössbauer splittings were mostly 1.6 to 3 times too large."}, "notes": ["The gradients are for atoms at rest. Vzz is the tensor's principal value of largest size. A coupling is the size of eQVzz/h, for the isotope's tabulated quadrupole moment Q (Stone, IAEA, INDC(NDS)-0833, 2021). A site's number counts its element's sites in the structure's order.", "Spin–orbit coupling is left out, which can move the gradients at and beside Hf. In our tests it moved some heavy elements' by next to nothing, and Bi's in Bi₂Se₃ by over half.", "The gradients are those of the magnetic state, whose order, uneven filling of the orbitals or slight distortion can give a site a gradient or an asymmetry that the structure's symmetry forbids. Where it makes a site's atoms differ, the largest is given. An NQR line leaves out the hyperfine field of that order, which would split it.", "The remaining notes are on the crystal's structure and ground state.", "r²SCAN puts the magnetic metals Cr, Fe and Co too low in energy beside many of their compounds, so one that has been made can seem unstable, most of all where that element is among its competing phases.", "r²SCAN can give a metal moments that are too large, or that the real one lacks, and can choose the wrong order."], "caution": "Some of these results are doubtful; see the notes after them.", "structure": {"cell": {"a": 3.207, "c": 9.673}, "sites": [["Hf", "1a", 0, 0, 0], ["Hf", "2g", 0, 0, 0.3368], ["Co", "1d", 0.5, 0.5, 0.5], ["Ru", "2h", 0.5, 0.5, 0.1679]], "relaxed_in": "r²SCAN", "starting_structure": "a calculated one from the Alexandria database"}, "values": {"sites": {"Hf1": {"Vzz_1e21_V_per_m2": -1.06, "asymmetry": 0.0, "isotope": "177Hf", "quadrupole_coupling_size_MHz": 86.8, "highest_NQR_line_MHz": 18.6}, "Hf2": {"Vzz_1e21_V_per_m2": null}, "Co": {"Vzz_1e21_V_per_m2": 0.33, "asymmetry": 0.0, "Vzz_axis": "along c", "isotope": "59Co", "quadrupole_coupling_size_MHz": 3.34, "highest_NQR_line_MHz": 0.715}, "Ru": {"Vzz_1e21_V_per_m2": 0.75, "asymmetry": 0.0, "isotope": "101Ru", "quadrupole_coupling_size_MHz": 8.38, "highest_NQR_line_MHz": 2.51}}}, "ground_state": {"method": "r²SCAN", "program": "dft", "energy_above_hull_meV_per_atom": 17, "magnetic_order": "ferromagnetic"}, "notes_on_the_results": {"notes": ["In 10²¹ V/m², Vzz comes out as −0.22 (asymmetry 0.00) at Hf2. That isn't given as a value, since it changes much with the k-points.", "At Co, a coarser mesh of k-points changes the gradient by 11%.", "By Löwdin's projections, Co's d orbitals hold 7.76 electrons, and dxy + dx²−y² − (dxz + dyz)/2 − dz² is −0.03, with z along the axis of Vzz. These counts move charge from anions to cations, so they compare only between sites with like neighbours, and to about 0.03 electron. A positive imbalance makes Vzz more positive, but uneven p orbitals, which aren't counted, often outweigh it.", "At Hf1 and Ru, a coarser mesh of k-points may change the gradient by up to a quarter, or by 0.04 × 10²¹ V/m² where it is small."]}, "run_times": {"this_property": ["r²SCAN single point with electric field gradients, 2 runs (6 atoms, spin-polarised): 31 s (1,960 k-points) and 61 s (3,888 k-points) on 16 vCPUs (AMD EPYC).", "r²SCAN single point (6 atoms, 968 k-points, spin-polarised): 82 s on 4 vCPUs (AMD EPYC).", "Together these used 30 vCPU-minutes."]}}